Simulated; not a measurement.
{"film": "amorphous InGaZnO₄ of low density (4.75 g/cm³)", "defect": "one added H", "method": "Plane-wave PAW DFT in VASP 6.6.1, with the potentials In_d, Ga_d_GW, Zn, O and H, at 450 eV, in a periodic amorphous cell of about 72 metal atoms, made self-consistent at the one k-point (¼, ¼, ¼). Each run begins with a rough one in PBEsol, which in a charged cell gives a BRMIX warning, as it starts from neutral atoms. Every run is a single point at a structure that r²SCAN relaxed in our DFT code, in a cell that a learned potential had quenched. A defect's structure is a minimum from a search about one site. It needn't be the lowest there, nor its charge the stable one. The cell has one defect for about 100 O, and a uniform background cancels any charge. Its O are matched to the perfect film's by the least movement, which also names any vacant site, and a distance from the defect is from the nearest of that site and its H. r²SCAN and LAK are meta-GGAs, and HSE06 is a screened hybrid. A shift is a core electron's binding energy, as XPS sees it, less its element's mean in the perfect cell. An initial-state shift has no hole, and is that of the depth of r²SCAN's 1s level, for the metals too. A shift with the hole comes from the cost in total energy of taking an electron from one atom's O 1s, In 3d, Ga 2p or Zn 2p shell and out of the cell, while the valence electrons relax, without spin, and the atoms and the other core electrons are held. That cost less the 1s level's depth is set against its mean over eight O, or two atoms of that metal, drawn at random from the perfect cell, and the difference is added to the initial-state shift. A defect's cell is aligned with the perfect one on the levels of the half of the atoms that lie furthest from the defect. The atoms described are any hydroxyl's O, the nearest metal to any H on metal and, where electrons are trapped, the nearby metal or pair of metals whose spheres gain most s electrons in r²SCAN. Beside an H, those must also match the metals that hold the electrons in our DFT code. If that leaves no O or no metal, the most changed one is added, which is that within 4 Å whose 1s level the defect moves most, up or down. In, Ga and Zn count as bonded to O within 2.65, 2.35 and 2.5 Å, and to H within 2.45, 2.2 and 2.25, and H to O within 1.3.", "film's_making": "The film is modelled by 8 cubic, periodic and stoichiometric cells of 168 atoms, with no surface and no hydrogen of their own. A learned potential cooled each from a melt, at 10 K/ps from 1,900 to 700 K, in a swollen box that it then released, which left it less dense, with wider voids. r²SCAN relaxed the cells to zero pressure, though a cube keeps a shear stress of about 1 GPa, and aged them: it put a vacancy (neutral, and +2) or a proton at each O, or a hydride beside each metal atom, relaxed, undid that and relaxed again, and kept any form that was over 0.04 eV lower with no O–O or metal–metal bond. A wider search can still find lower ones. A sputtered or ALD film isn't made so, and its structure may differ.", "known_errors": "An initial-state shift can have the wrong sign beside a defect: in our first 450 or so defects, r²SCAN's hole added 0.4 to 1.0 eV at a hydroxyl, and took 0.3 to 1.0 eV from a metal with trapped electrons, 0.2 ± 0.1 from a hydride's metal and 0.1 ± 0.2 from an O beside a vacancy. Beside a charged defect that was alone, with no free carriers, the shifts would be roughly 0.2 eV higher for each positive charge and lower for each negative one, which can be 100% of them, and that isn't added. The few drawn atoms leave the zero of the shifts with a hole unsure by about 0.04 eV, or 8% of a shift of 0.5 eV. In five defects' cells, a cutoff of 600 eV or four k-points moved r²SCAN's shifts by at most 0.01 eV, or 2% of their mean size. Between gases, such shifts were within about 5% of those of PySCF with all electrons, though each metal had only two or three gases. No larger cell was tried, and no second code has repeated a film.", "lab_check": "Against hydroxyls' measured O 1s shifts in eight crystalline hydroxides and oxyhydroxides, r²SCAN's were 14% (0.16 eV) off on average, mostly too small, which passes our bar of 25%. LAK's and HSE06's were 12% off. In amorphous InGaZnO₄, ZnGa₂O₄ and ZnAl₂O₄, seven separations of O 1s from a metal's line, less the same in that metal's own oxide, were 92% (0.23 eV) off in r²SCAN, which misses that bar, though the sources themselves scatter by 0.1 to 0.3 eV. The shifts of metal–metal bonds in GaSe and InSe had the right sign and were 33% too small, but are too few for a test. No shift at a vacancy or a hydride was checked.", "series": "XPS shifts: added H atoms in amorphous InGaZnO₄ of low density (4.75 g/cm³)", "cell": {"name": "cell 3, site 92", "atoms_with_no_defect": "In24 Ga24 Zn24 O96", "side_Å": 13.65, "film's_density_g/cm³": 4.75}, "charge": "−1", "hydrogen_is": "a hydroxyl", "atoms_within_4_Å_of_the_defect_or_described_below,_by_their_numbers_in_this_cell,_xyz_in_Å": "H 168: 0.00 0.00 0.00; O 158: 0.17 -0.57 0.76; Zn 54: -0.96 -0.28 2.27; O 84: 1.29 0.33 -2.47; O 154: 0.98 2.67 -0.46; In 23: 0.58 -2.87 0.15; O 92: 2.42 -1.97 -0.32; Ga 32: 2.25 -1.28 -2.09; Ga 37: 1.78 2.06 -2.01; O 125: 0.66 -2.59 -2.37; O 142: -2.26 2.84 0.35; Zn 58: -2.06 -2.92 0.71; O 76: -1.65 1.31 3.00; In 18: 3.62 -0.39 0.44; O 83: -2.02 -1.96 2.52; Ga 33: 2.23 2.95 0.89; Zn 57: -0.71 3.76 -0.55; O 130: 0.20 -0.84 3.82; O 129: 3.47 1.59 1.11", "about_this_form": ["A wider search in r²SCAN has since found a lower form at this site and charge.", "In r²SCAN this form's highest filled level lies over the conduction edge or within 0.3 eV of it, so in a larger cell the band may take its electrons.", "Its H is bonded as at charge +1, and metals nearby trap the two further electrons. Except in Ga-rich films with no In, such forms nearly always lie over their site's form at +1 in HSE06, even with the Fermi level at the conduction edge."], "atoms": [{"line": "O 1s of atom 158", "is": "a hydroxyl's O", "neighbours_(and_how_many_O_each_metal_has)": "Zn at 1.90 Å (4 O), In at 2.42 Å (5 O); H at 0.965 Å", "from_the_defect_Å": 0.97, "in_the_perfect_film": "Zn at 1.93 Å (4 O), Zn at 2.04 Å (4 O), In at 2.10 Å (5 O), Zn at 2.19 Å (4 O)", "moved_from_there_Å": 1.93, "initial-state_shift_in_r²SCAN_eV": -0.28, "of_which_the_change_from_the_perfect_film_eV": -0.18, "shift_with_the_hole_eV": {"r²SCAN": 0.33, "LAK": 0.45, "HSE06": 0.26}}, {"line": "In 3d of atom 23", "is": "a metal with a share of the trapped electrons", "neighbours": "O at 2.10, 2.26, 2.31, 2.42 and 2.53 Å; nearest metal Zn at 2.70 Å", "from_the_defect_Å": 2.94, "in_the_perfect_film": "O at 2.06, 2.10, 2.10, 2.19 and 2.32 Å; nearest metal Zn at 3.16 Å", "moved_from_there_Å": 0.29, "s_electrons_gained_in_r²SCAN": 0.12, "initial-state_shift_in_r²SCAN_eV": -0.05, "of_which_the_change_from_the_perfect_film_eV": -0.09, "shift_with_the_hole_eV": {"r²SCAN": -0.66, "LAK": -0.63, "HSE06": -0.79}}, {"line": "Zn 2p of atom 58", "is": "a metal with a share of the trapped electrons", "neighbours": "O at 1.96, 2.05 and 2.05 Å; nearest metal In at 2.70 Å", "from_the_defect_Å": 3.64, "in_the_perfect_film": "O at 1.89, 1.93, 1.98 and 2.06 Å; nearest metal Ga at 2.73 Å", "moved_from_there_Å": 0.75, "s_electrons_gained_in_r²SCAN": 0.05, "initial-state_shift_in_r²SCAN_eV": 0.55, "of_which_the_change_from_the_perfect_film_eV": 0.82, "shift_with_the_hole_eV": {"r²SCAN": -0.26, "LAK": -0.28, "HSE06": -0.33}}], "other_atoms_within_4_Å": {"columns": "the atom (and its neighbours), its distance from the defect in Å, its initial-state shift in r²SCAN, and the change in that from the perfect film, in eV", "rows": ["Zn 54 (4 O) 2.48 -0.47 -0.34", "O 84 (Ga2Zn) 2.81 -0.16 -0.18", "O 154 (Ga2Zn) 2.88 0.19 -0.02", "O 92 (In2Ga) 3.14 -0.33 -0.46", "Ga 32 (5 O, was 4 O) 3.33 -0.34 -0.32", "Ga 37 (4 O) 3.38 -0.05 -0.05", "O 125 (In3Ga, was In3) 3.57 -0.53 -0.36", "O 142 (GaZn2) 3.64 -0.13 0.07", "O 76 (GaZn2) 3.67 -0.05 0.08", "In 18 (5 O) 3.67 0.06 -0.08", "O 83 (GaZn3, was GaZn2) 3.78 0.11 0.77", "Ga 33 (4 O) 3.81 -0.24 0.02", "Zn 57 (4 O) 3.86 -0.13 0.04", "O 130 (In2Zn2) 3.92 -0.40 -0.25", "O 129 (In2Ga) 3.97 -0.23 -0.04"]}, "initial-state_shifts_in_r²SCAN_of_the_cell's_95_O_other_than_a_hydroxyl's": {"mean_change_from_the_perfect_film_of_the_9_within_4_Å_eV": -0.04, "greatest_eV": {"here": 0.73, "at_the_same_sites_in_the_perfect_film": 0.85}, "number_over_+0.8_eV": {"here": 0, "at_the_same_sites_in_the_perfect_film": 1}}, "rough_addition_to_the_shifts_beside_the_defect_if_it_were_alone,_with_no_background_or_free_carriers,_as_a_point_charge_in_the_film's_calculated_static_permittivity_eV": -0.31, "mean_seconds_for_one_hole_on_16_vCPUs,_with_the_last_two_starting_from_r²SCAN's_orbitals": {"the start in PBEsol": 272, "r²SCAN": 521, "LAK": 716, "HSE06": 2394}, "run_times": ["r²SCAN ground state, with core levels and field gradients, in VASP, 2 runs (168 to 169 atoms): 733 to 928 s each on 16 vCPUs (AMD EPYC, Intel Xeon).", "single points with a core hole in r²SCAN, then LAK, then HSE06, in VASP, 3 runs (169 atoms): 3,017 to 4,647 s each on 16 vCPUs (Intel Xeon).", "LAK ground state, with core levels and field gradients, in VASP (169 atoms): 750 s on 16 vCPUs (Intel Xeon).", "HSE06 ground state, with core levels and field gradients, in VASP (169 atoms): 2,667 s on 16 vCPUs (AMD EPYC)."]}